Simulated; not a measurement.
{"formula": "Zr2RuAl3", "space_group": "R-3m", "property": "plasma frequency and Fermi velocity", "method": {"name": "r²SCAN", "program": "The DFT code and BoltzTraP2 26.3.1", "known_error": "In our tests on 28 metals, its plasma frequencies missed the measured ones by 13% in the median and were mostly too high, most of all in the magnets Fe and FeSn, at 1.7 and 2.6 times the measured."}, "notes": ["BoltzTraP2 interpolated the bands from 580 irreducible k-points. The sums over the Fermi surface are at 300 K, without spin–orbit coupling. The plasma frequency is Drude's, unscreened. All electrons are taken to have one mean free path λ, which isn't calculated. Correlations that make electrons heavier are left out."], "caution": "The crystal's structure or ground state is in some doubt; see the notes after the results.", "values": {"plasma_frequency_eV": 3.57, "rms_fermi_velocity_1e5_m_per_s": 3.14, "resistivity_times_mean_free_path_1e-16_ohm_m2": 13.5, "lowest_plasma_frequency_eV": 3.19, "highest_plasma_frequency_eV": 4.22, "resistivity_times_mean_free_path_along_best_axis_1e-16_ohm_m2": 10.6, "resistivity_times_mean_free_path_along_worst_axis_1e-16_ohm_m2": 15.6}, "structure": {"cell": {"a": 5.276, "c": 12.753}, "sites": [["Zr", "6c", 0, 0, 0.3712], ["Ru", "3a", 0, 0, 0], ["Al", "9d", 0.5, 0, 0.5]], "relaxed_in": "r²SCAN", "starting_structure": "a calculated one from the Alexandria database"}, "ground_state": {"method": "r²SCAN", "program": "dft", "energy_above_hull_meV_per_atom": 24, "magnetic_order": "none", "kind_of_order_is_decided_in_this_method": false}, "notes_on_the_results": {"notes": ["The plasma frequency is 3.19 eV in the ab plane and 4.22 along c, with a root mean square of 3.57. On their own k-mesh, these sums have 0.85 states per eV and atom at the Fermi level.", "The resistivity times λ is 15.6 × 10⁻¹⁶ Ω m² in the ab plane and 10.6 along c, with a harmonic mean of 13.5.", "The remaining notes are on the crystal's structure and ground state.", "Another structure of this formula, one from OQMD in space group P6_3/mmc, lies 20 meV per atom below the crystal.", "The magnetic order is undecided, since the lowest states are too close to rank with confidence."]}, "run_times": {"this_property": ["r²SCAN single point with band energies, 4 runs (6 atoms, 432 k-points): from 7 s (bands at 85 k-points) to 16 s (bands at 320 k-points) on 4 vCPUs (AMD EPYC), summing to 44 s.", "r²SCAN single point with band energies (6 atoms, 432 k-points, bands at 580 k-points): 5 s on 16 vCPUs (AMD EPYC).", "BoltzTraP2, band interpolation and Boltzmann transport, 3 runs (6 atoms, 4 bands): from 5 s (85 irreducible k-points) to 6 s (580 irreducible k-points) on 4 vCPUs (AMD EPYC), summing to 16 s.", "Together these used 5.3 vCPU-minutes."]}}